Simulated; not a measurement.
{"formula": "Y6FeAl2", "space_group": "P-62m", "property": "plasma frequency and Fermi velocity", "method": {"name": "r²SCAN", "program": "The DFT code and BoltzTraP2 26.3.1", "known_error": "In our tests on 28 metals, its plasma frequencies missed the measured ones by 13% in the median and were mostly too high, most of all in the magnets Fe and FeSn, at 1.7 and 2.6 times the measured."}, "notes": ["BoltzTraP2 interpolated the bands from 90 irreducible k-points. The sums over the Fermi surface are at 300 K, without spin–orbit coupling. The plasma frequency is Drude's, unscreened. All electrons are taken to have one mean free path λ, which isn't calculated. Correlations that make electrons heavier are left out.", "These are the figures of the magnetic order that is given, and can change much with that order.", "The remaining notes are on the crystal's structure and ground state.", "r²SCAN puts the magnetic metals Cr, Fe and Co too low in energy beside many of their compounds, so one that has been made can seem unstable, most of all where that element is among its competing phases.", "r²SCAN can give a metal moments that are too large, or that the real one lacks, and can choose the wrong order."], "values": {"plasma_frequency_eV": 2.39, "rms_fermi_velocity_1e5_m_per_s": 2.93, "resistivity_times_mean_free_path_1e-16_ohm_m2": 28.1, "lowest_plasma_frequency_eV": 1.53, "highest_plasma_frequency_eV": 3.53, "resistivity_times_mean_free_path_along_best_axis_1e-16_ohm_m2": 14.7, "resistivity_times_mean_free_path_along_worst_axis_1e-16_ohm_m2": 51.7, "spin_polarisation_of_current_percent": 12}, "structure": {"cell": {"a": 8.458, "c": 3.916}, "sites": [["Y", "3f", 0.4065, 0, 0], ["Y", "3g", 0.7567, 0, 0.5], ["Fe", "1a", 0, 0, 0], ["Al", "2d", "1/3", "2/3", 0.5]], "relaxed_in": "r²SCAN", "starting_structure": "a calculated one from the Alexandria database"}, "ground_state": {"method": "r²SCAN", "program": "dft", "energy_above_hull_meV_per_atom": 59, "magnetic_order": "ferrimagnetic"}, "notes_on_the_results": {"notes": ["The plasma frequency is 1.53 eV in the ab plane and 3.53 along c, with a root mean square of 2.39.", "The resistivity times λ is 51.7 × 10⁻¹⁶ Ω m² in the ab plane and 14.7 along c, with a harmonic mean of 28.1.", "The mean plasma frequency is 1.79 eV for the majority spin and 1.59 eV for the minority spin, which add in squares. In these sums the two spins have 0.44 and 0.25 states per eV and atom, with root-mean-square velocities of 2.75 and 3.24 × 10⁵ m/s. With one relaxation time, the current's spin polarisation is 12%, in favour of the majority spin."]}, "run_times": {"this_property": ["r²SCAN single point with band energies, 3 runs (9 atoms, 468 k-points, spin-polarised): from 22 s (bands at 90 k-points) to 45 s (bands at 320 k-points) on 16 vCPUs (AMD EPYC), summing to 91 s.", "BoltzTraP2, band interpolation and Boltzmann transport, 2 runs (9 atoms, 14 bands): 5 s (49 irreducible k-points) and 6 s (90 irreducible k-points) on 4 vCPUs (AMD EPYC).", "Together these used 25 vCPU-minutes."]}}